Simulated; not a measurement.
{"title": "Diffusion of Sn through ScAl, by Sc vacancies", "series": ["Guests in ScAl, on the Sc site", "Sn in intermetallic compounds, on a host atom's site"], "method": "Plane-wave PAW DFT in our DFT code, in a neutral periodic cell of the ideal crystal, of fixed size, at 0 K, with no zero-point energy or spin–orbit coupling. The learned potential PET-OMat-S 1.0 proposed starting structures, and gives none of the values. r²SCAN relaxed them with quicker settings: a 2×2×2 k-mesh, a smearing of 0.2 eV, coarser grids, larger cores for a host's late metals, and plane waves that fade out around 390 eV. r²SCAN's energies are single points at those structures, on a 5×5×5 mesh (interpolated from a coarser one) with that cutoff at 390 eV and a search for lower electronic and magnetic states, and are extrapolated from a smearing of 0.1 eV to none. PBEsol, RPBE and optB86b-vdW gave single points on the coarse mesh, with spin only where r²SCAN has moments and with those structures stretched to each one's own lattice, and take r²SCAN's correction for the mesh.", "search": "The potential found 11 forms and tried 63 paths between them. r²SCAN then made 10 relaxations, screened the saddles that could matter by single points, and made 5 climbing-image elastic bands, from bent starts. No saddle's vibrations were calculated. The search allows one vacancy, within 6.1 Å of the guest, and at most one host atom on a wrong site, so it leaves out clusters of vacancies. This is diffusion through the perfect lattice, while in a real film grain boundaries are often much faster.", "definitions": "The migration barrier is the highest saddle of the lowest path found on which the guest can travel without end, over the defect's lowest form. The pair has to travel as a whole, so the vacancy must also get round the guest, or leave it and come back. A binding energy is positive where the two attract. The activation energies are the highest saddle over the lone guest on its site, with and without the cost of making the vacancy, and hold at low temperature while few guests are paired. But where a vacancy costs less than the binding energy, most guests on these sites are paired in equilibrium, so the one with equilibrium vacancies counts from the pair, and equals the migration barrier. Clusters aren't allowed for. A guest that prefers another sort of site has to pay that difference too. A removed host atom goes to a reservoir at either of two limits. Each is where the host meets that pure element (hexagonal close-packed Sc; face-centred cubic Al) or, if that comes first, where the other element's vacancies cost nothing. Each method has its own limits, which are named as in r²SCAN. These are outer bounds, which ignore antisites, the host's other compounds and any that the guest would form. A relaxation volume is by how much the defect would swell a free crystal, and directions are on the conventional cell's three axes.", "known_errors": "Against measurements, the main method's activation energies with equilibrium vacancies, taken at a pure element's chemical potential or midway between the two and not at these records' narrower limits, were 51% off on average (2.25 eV, and at worst 101% too high, for Mo in MoSi₂) for 10 cases in TiC, ZrC, NbC, NiAl, MoSi₂, TiSi₂, CoSi₂ and TiN, and 9 were too high. That misses our mark for the values. The other functionals erred alike. The cell's size and the search's limits explain a part. The rest, which wasn't tested, is probably that real samples are off stoichiometry, and diffuse by clusters of defects or along boundaries. So diffusion in a real film may be many decades faster. The barrier wasn't checked apart from the other terms. In tests, a final mesh 1.6 times as dense moved 9 barriers by 0.01 eV on average (0.4% of their size, and 0.03 eV at most), and 21 vacancies' formation energies by 0.03 eV on average (1.4% of their size, and 0.13 eV at most). Cells of twice the size moved 14 barriers by 0.09 eV on average (3.0% of their size, and 0.39 eV at most), and 12 vacancies' formation energies by 0.07 eV on average (2.3% of their size, and 0.29 eV at most). VASP in our DFT code's place moved 7 barriers by 0.01 eV on average (0.3% of their size, and 0.02 eV at most), and 4 vacancies' formation energies by 0.01 eV on average (0.3% of their size, and 0.02 eV at most). The search can miss a lower path or form. Of 53 routes that a test searched again, twice as hard and with other potentials, 4 ended with a saddle or a resting form over 0.1 eV lower, and 2 with one that much higher, by up to 23% of the barrier. Binding energies are less sure in proportion. The denser mesh moved 7 of them by 0.03 eV on average (9% of their size, and 0.06 eV at most), and the larger cells moved 10 by 0.04 eV (10%, and 0.14 eV at most).", "doubts": ["Some of these results are doubtful; see the notes after them."], "host": {"name": "ScAl", "structure": "CsCl type", "space_group": "Pm-3m (221)", "r²SCAN lattice constants, Å": [3.371, 3.371, 3.371], "r²SCAN bulk modulus, GPa": 81, "supercell": "108 sites, at least 14.3 Å from their images", "formation energy, eV per atom": {"r²SCAN": -0.49, "PBEsol": -0.47, "RPBE": -0.43, "optB86b-vdW": -0.48}, "r²SCAN mean Bader charges, e": {"Sc": 1.28, "Al": -1.28}, "r²SCAN chemical potentials, in eV from the pure elements'": {"Sc-rich": {"Sc": 0.0, "Al": -0.98}, "Al-rich": {"Sc": -0.98, "Al": 0.0}}}, "values": {"migration barrier, eV": {"r²SCAN": 1.55, "PBEsol": 1.61, "RPBE": 1.33, "optB86b-vdW": 1.48}, "vacancy's formation energy, eV": {"against pure Sc": {"r²SCAN": 1.25, "PBEsol": 1.28, "RPBE": 1.04, "optB86b-vdW": 1.15}, "Sc-rich": {"r²SCAN": 1.25, "PBEsol": 1.28, "RPBE": 1.04, "optB86b-vdW": 1.15}, "Al-rich": {"r²SCAN": 0.26, "PBEsol": 0.35, "RPBE": 0.17, "optB86b-vdW": 0.2}}, "activation energy with equilibrium vacancies, eV": {"Sc-rich": {"PBEsol": 2.28, "RPBE": 1.85, "optB86b-vdW": 2.06}, "Al-rich": {"r²SCAN": 1.55, "PBEsol": 1.61, "RPBE": 1.33, "optB86b-vdW": 1.48}}, "r²SCAN binding energy of a pair 5.84 Å apart, partly with the quicker settings, eV": 0.26, "the path's highest hop that moves the guest": {"in which": "an atom of Al moves 2.52 Å and the guest moves 2.42 Å", "its top over the lowest pair, eV": {"r²SCAN": 1.47, "PBEsol": 1.4, "RPBE": 1.21, "optB86b-vdW": 1.34}}, "directions": "That barrier is for travel in all three dimensions."}, "rates": {"about": "Each is log₁₀ of a rate in s⁻¹, as ν exp(−E/kT) with that functional's energy. ν is 3.2 THz, the frequency in a sine-shaped well of the limiting hop's r²SCAN height, length and mass. That leaves out the entropy and the number of equivalent hops, which can add two or more decades, and an error of 0.1 eV is 0.75 decades at 400 °C.", "one pair's passages over the highest saddle": {"100 °C": {"r²SCAN": -8.5, "PBEsol": -9.2, "RPBE": -5.5, "optB86b-vdW": -7.5}, "400 °C": {"r²SCAN": 0.9, "PBEsol": 0.5, "RPBE": 2.6, "optB86b-vdW": 1.4}, "800 °C": {"r²SCAN": 5.2, "PBEsol": 4.9, "RPBE": 6.3, "optB86b-vdW": 5.5}}}, "the lowest form, in r²SCAN": {"form": "The guest is on a site of Al, 0.42 Å from its centre. Empty or shared site: Sc (2.5 Å from the guest). An atom of Al (3.0 Å from the guest) stands on a site of Sc.", "guest's nearest atoms' distances, Å": {"Sc": [2.91, 2.91, 2.97, 2.97, 3.06, 3.24], "Al": [2.96, 2.97, 2.97, 3.05, 3.64, 3.7, 3.7]}, "guest's Bader charge, e": -1.53, "guest's Bader volume, Å³": 31.6, "guest's moment, μB": 0.0, "relaxation volume, Å³": -10.7, "atoms around the guest (x y z from it, Å)": "Sc -1.45 2.06 -1.47; Sc 2.06 -1.45 -1.47; Al -1.50 -1.50 2.06; Al -2.97 0.04 0.04; Al 0.04 -2.97 0.04; Sc 1.81 -1.44 1.86; Sc -1.44 1.81 1.87; Al 0.09 0.09 -3.05; Sc 1.90 1.90 -1.47; Sc 1.87 1.87 1.86"}, "the highest saddle, in r²SCAN": {"on a hop in which": "an atom of Sc moves 3.71 Å", "that atom's nearest atoms' distances, Å": {"Al": [2.71, 2.72, 2.72], "Sn": [2.81]}, "guest's nearest atoms' distances, Å": {"Sc": [2.81, 2.89, 2.95, 2.95, 2.96, 2.96], "Al": [2.86, 2.99, 2.99, 3.24, 3.25]}, "guest's Bader charge, e": -1.73, "guest's Bader volume, Å³": 31.3, "guest's moment, μB": 0.0, "relaxation volume, Å³": 0.9, "atoms around the guest (x y z from it, Å)": "Sc 1.98 -1.99 -0.06; Al -1.46 1.46 1.98; Sc -1.42 1.42 -2.08; Sc 1.97 1.46 1.63; Sc -1.46 -1.97 1.63; Sc -1.46 -2.00 -1.62; Sc 2.00 1.46 -1.62; Al -2.99 -0.07 0.00; Al 0.07 2.99 0.00; Al 0.60 -0.60 -3.13; Al 0.55 -0.55 3.15"}, "path": {"about": "Energies here are r²SCAN's with the quicker settings, over form A, which is the lowest with the final ones. These hops can be repeated without end, and each round advances the guest by 2.38 Å along [0 1 -1] on average.", "forms": {"A": {"energy, eV": 0.0, "form": "The guest is on a site of Al, 0.42 Å from its centre. Empty or shared site: Sc (2.5 Å from the guest). An atom of Al (3.0 Å from the guest) stands on a site of Sc."}, "B": {"energy, eV": 0.13, "form": "The guest is on a site of Al, 0.62 Å from its centre. Empty or shared site: Sc (2.3 Å from the guest). An atom of Al (3.5 Å from the guest) stands on a site of Sc."}, "C": {"energy, eV": 0.36, "form": "The guest is on a site of Al, 0.43 Å from its centre. Empty or shared site: Sc (2.5 Å from the guest). An atom of Al (3.2 Å from the guest) stands on a site of Sc."}, "D": {"energy, eV": 0.59, "form": "The guest is on a site of Sc, 0.09 Å from its centre. Empty site: Sc (4.7 Å from the guest)."}}, "hops": [{"from": "B", "to": "C", "in which": "an atom of Sc moves 3.71 Å", "top, eV": 1.47}, {"from": "C", "to": "D", "in which": "an atom of Al moves 2.52 Å and the guest moves 2.42 Å", "top, eV": 1.45}, {"from": "D", "to": "C", "in which": "an atom of Al moves 2.52 Å and the guest moves 2.42 Å", "top, eV": 1.45}, {"from": "C", "to": "C", "in which": "an atom of Al moves 2.64 Å and an atom of Al moves 2.64 Å", "top, eV": 1.43}, {"from": "C", "to": "B", "in which": "an atom of Sc moves 3.71 Å", "top, eV": 1.47}]}, "notes_on_the_results": {"doubts": ["With the highest saddle the whole cell distorts (its far half by 0.17 Å), so that energy may depend much on the cell's size.", "In r²SCAN the guest and a vacancy on the Sc sites still attract by 0.26 eV when 5.84 Å apart. If that comes from the cell's size, that site's solution, binding and activation energies are off by up to as much.", "A host atom's hop limits the path, and atoms can take wrong sites well under its top. Cycles with two host atoms on wrong sites weren't tried, so the barrier is an upper bound.", "The host's atoms are arranged otherwise in the lowest pair than round the lone vacancy. The other methods take r²SCAN's choice for each, which may itself make their binding energies differ."]}, "run_times": ["r²SCAN relaxation of the perfect supercell, in our DFT code (108 atoms): 83 s on 16 vCPUs (AMD EPYC).", "r²SCAN single points at the full cutoff, on the fine mesh with a search for lower electronic states, and on the coarse mesh, in our DFT code, 8 runs (107 to 108 atoms): 26 to 42 s each on one H100.", "single points in PBEsol, RPBE, optB86b-vdW, in our DFT code, 4 runs (107 to 108 atoms): 11 to 26 s each on one H100.", "relaxations of a reference crystal or molecule in each functional, in our DFT code, 8 runs (1 to 4 atoms): 5 to 49 s each on 8 vCPUs (AMD EPYC, Intel Xeon).", "a search for forms and paths with the learned potential PET-OMat-S 1.0, which only proposes structures (107 atoms): 359 s on 8 vCPUs (Intel Xeon).", "a stretch of the search for the lowest path, which is many r²SCAN relaxations and elastic bands, in our DFT code (107 atoms): 115 s on one H100.", "a search for single sites' forms with the learned potential PET-OMat-S 1.0, which only proposes structures, 2 runs (107 to 108 atoms): 67 to 115 s each on 4 vCPUs (AMD EPYC, Intel Xeon).", "r²SCAN relaxations of one site, in our DFT code, 2 runs (107 to 108 atoms): 87 to 159 s each on 8 vCPUs (AMD EPYC, Intel Xeon 6975P-C)."]}